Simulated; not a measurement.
{"formula": "SbSeI", "space_group": "Pnma", "property": "phonon spectrum", "method": {"name": "harmonic phonons by finite displacements in r²SCAN+rVV10", "program": "The DFT code for the forces and phonopy 4.13 for the interpolation, with our own scripts for the force constants and sums", "known_error": "In our tests of r²SCAN on insulators without moments, the highest optical frequency at Γ, without any longitudinal shift, was typically 1.3% from the measured one (91 crystals) and the entropy at 298 K 1.2% (62), with nine in ten within about 6 and 4%, but one soft polar mode was 30% too low."}, "notes": ["The force constants are from frozen waves at 8 distinct wavevectors, on a superlattice that is at least 8 Å across.", "The LO–TO splitting is from Born charges and ε∞ found by perturbation theory with r²SCAN.", "The optical frequencies at Γ are without the shift of the longitudinal modes.", "The sums over the modes are given whether or not the crystal survives to each temperature, and leave out anharmonicity and thermal expansion.", "An instability between the calculated wavevectors could be missed, as could a weak one to a uniform strain.", "The Debye temperature is that of a Debye spectrum with the same mean frequency, and can lie far from the usual one, which rests on the sound waves.", "The dispersion's lines are in the reciprocal axes of the conventional cell, and run from Γ up to the wave that doubles the primitive cell. A point with * is interpolated, which is least sure for the lowest branches, and can make a real mode imaginary. At ζ = 0 the longitudinal modes have their shift for that direction. On a superlattice under 10 Å across, a low mode with * can be off by half or more, as one was in our test of HfVGe. Here the interpolation may well make the lowest modes too soft.", "Wavevectors q are in the reciprocal axes of the conventional cell.", "The values leave out spin–orbit coupling.", "The remaining notes are on the crystal's structure and ground state.", "The gap in r²SCAN+rVV10 is typically 20 to 30% too narrow, by our tests.", "With spin–orbit coupling a gap in r²SCAN+rVV10 is usually too narrow, so it needn't be nearer the real one than the gap without."], "caution": "Some of these results are doubtful; see the notes after them.", "structure": {"cell": {"a": 8.833, "b": 4.14, "c": 10.506}, "sites": [["Sb", "4c", 0.1151, 0.25, 0.1293], ["Se", "4c", 0.3355, 0.25, 0.4539], ["I", "4c", 0.0158, 0.25, 0.6744]], "relaxed_in": "r²SCAN+rVV10", "starting_structure": "a measured one from the Crystallography Open Database"}, "values": {"has_imaginary_modes": false, "highest_frequency_cm-1": 223, "optical_frequencies_at_gamma_cm-1": [25, 32, 40, 41, 45, 47, 48, 52, 54, 60, 63, 66, 72, 72, 75, 98, 100, 105, 106, 117, 125, 126, 126, 137, 138, 170, 177, 181, 183, 211, 215, 217, 219], "highest_longitudinal_frequency_at_gamma_cm-1": 223, "frequencies_at_zone_boundary_cm-1": {"q = (1/2, 0, 0)": [18, 18, 22, 22, 37, 37, 44, 44, 47, 47, 50, 50, 63, 63, 69, 69, 73, 73, 97, 97, 109, 109, 121, 121, 126, 126, 138, 138, 175, 175, 180, 180, 213, 213, 221, 221], "q = (1/2, 0, 1/2)": [20, 20, 22, 22, 43, 43, 45, 45, 49, 49, 54, 54, 61, 61, 64, 64, 70, 70, 101, 101, 109, 109, 121, 121, 126, 126, 138, 138, 175, 175, 182, 182, 213, 213, 220, 220], "q = (0, 0, 1/2)": [20, 20, 20, 20, 32, 32, 49, 49, 53, 53, 54, 54, 60, 60, 67, 67, 70, 70, 97, 97, 114, 114, 122, 122, 126, 126, 138, 138, 173, 173, 190, 190, 212, 212, 220, 220], "q = (0, 1/2, 0)": [44, 44, 48, 48, 49, 49, 54, 54, 60, 60, 67, 67, 70, 70, 70, 70, 87, 87, 92, 92, 112, 112, 113, 113, 142, 142, 142, 142, 150, 150, 164, 164, 212, 212, 214, 214], "q = (0, 1/2, 1/2)": [45, 45, 49, 49, 51, 51, 55, 55, 62, 62, 69, 69, 72, 72, 72, 72, 83, 83, 90, 90, 110, 110, 114, 114, 141, 141, 143, 143, 154, 154, 162, 162, 211, 211, 215, 215], "q = (1/2, 1/2, 0)": [45, 45, 45, 45, 52, 52, 52, 52, 63, 63, 63, 63, 71, 71, 71, 71, 90, 90, 90, 90, 113, 113, 113, 113, 142, 142, 142, 142, 157, 157, 157, 157, 213, 213, 213, 213], "q = (1/2, 1/2, 1/2)": [46, 46, 46, 46, 54, 54, 54, 54, 64, 64, 64, 64, 72, 72, 72, 72, 87, 87, 87, 87, 113, 113, 113, 113, 142, 142, 142, 142, 158, 158, 158, 158, 213, 213, 213, 213]}, "dispersion_cm-1": {"(ζ, 0, 0)": {"ζ = 0": [0, 0, 0, 25, 32, 40, 41, 45, 47, 48, 52, 53, 60, 63, 66, 72, 75, 76, 98, 100, 105, 109, 117, 125, 126, 126, 137, 138, 170, 177, 182, 183, 211, 215, 217, 223], "ζ = 1/4*": [10, 11, 21, 23, 30, 41, 43, 43, 48, 49, 51, 52, 60, 65, 66, 72, 74, 74, 98, 98, 108, 109, 118, 124, 126, 126, 137, 138, 171, 177, 181, 181, 211, 214, 219, 222], "ζ = 1/2": [18, 18, 22, 22, 37, 37, 44, 44, 47, 47, 50, 50, 63, 63, 69, 69, 73, 73, 97, 97, 109, 109, 121, 121, 126, 126, 138, 138, 175, 175, 180, 180, 213, 213, 221, 221]}, "(0, ζ, 0)": {"ζ = 0": [0, 0, 0, 25, 32, 40, 45, 47, 48, 52, 53, 60, 63, 66, 72, 72, 75, 98, 100, 101, 105, 106, 117, 125, 126, 137, 138, 170, 177, 177, 181, 183, 211, 215, 217, 219], "ζ = 1/4*": [10, 31, 37, 41, 44, 51, 57, 59, 62, 64, 67, 71, 73, 77, 77, 82, 90, 94, 98, 103, 103, 107, 110, 113, 139, 140, 143, 154, 160, 162, 163, 174, 210, 214, 215, 215], "ζ = 1/2": [44, 44, 48, 48, 49, 49, 54, 54, 60, 60, 67, 67, 70, 70, 70, 70, 87, 87, 92, 92, 112, 112, 113, 113, 142, 142, 142, 142, 150, 150, 164, 164, 212, 212, 214, 214]}, "(0, 0, ζ)": {"ζ = 0": [0, 0, 0, 25, 32, 40, 41, 45, 47, 52, 53, 53, 60, 63, 66, 72, 72, 75, 98, 105, 106, 116, 117, 125, 126, 126, 137, 138, 170, 181, 183, 191, 211, 215, 219, 221], "ζ = 1/4*": [10, 13, 17, 23, 34, 34, 45, 47, 48, 52, 55, 56, 59, 61, 66, 70, 71, 73, 97, 100, 111, 116, 119, 124, 126, 126, 137, 138, 170, 177, 187, 191, 211, 214, 219, 220], "ζ = 1/2": [20, 20, 20, 20, 32, 32, 49, 49, 53, 53, 54, 54, 60, 60, 67, 67, 70, 70, 97, 97, 114, 114, 122, 122, 126, 126, 138, 138, 173, 173, 190, 190, 212, 212, 220, 220]}}, "density_of_states": {"bin_width_cm-1": 20, "percent_of_modes": [2, 6, 18, 18, 10, 11, 6, 9, 7, 1, 11, 0]}, "mean_frequency_cm-1": 105, "mean_frequency_by_element_cm-1": {"Sb": 101, "Se": 142, "I": 71}, "debye_temperature_of_the_mean_frequency_K": 201, "widest_gap_cm-1": 19, "branch_groups": [{"branches": 32, "range_cm-1": [0, 191], "kinetic_energy_percent": {"I": 37, "Sb": 33, "Se": 29}}, {"branches": 4, "range_cm-1": [210, 223], "kinetic_energy_percent": {"Se": 65, "Sb": 34}}], "zero_point_energy_meV_per_atom": 19.5, "vibrational_free_energy_meV_per_atom": {"50 K": 18, "100 K": 9, "200 K": -22, "298 K": -64, "600 K": -240, "1000 K": -532}, "vibrational_entropy_J_per_K_mol_atoms": {"50 K": 9.7, "100 K": 21.6, "200 K": 36.9, "298 K": 46.5, "600 K": 63.7, "1000 K": 76.4}, "isochoric_heat_capacity_J_per_K_mol_atoms": {"50 K": 13.4, "100 K": 20.2, "200 K": 23.5, "298 K": 24.3, "600 K": 24.8, "1000 K": 24.9}, "isochoric_specific_heat_at_298_K_J_per_g_K": 0.222, "mean_on_site_force_constant_N_per_m": {"Sb": 98, "Se": 107, "I": 42}, "rms_displacement_along_one_axis_at_298_K_Å": null, "rms_displacement_along_one_axis_at_0_K_Å": null, "rms_displacement_by_axis_at_298_K_Å": null}, "measured": ["The measured highest Raman-active phonon that isn't an LO mode is 206 cm⁻¹, by Raman scattering, on a film (Caño et al., Small, 2025).", "A measured frequency includes anharmonicity, which a harmonic one leaves out, and a mode that the measurement doesn't see can lie higher.", "Measured on SbSeI (Pnma): highest zone-centre phonon 207 cm⁻¹ (film, Raman).", "Measured: standard entropy 155.2 J/(mol K) (298 K, EMF)."], "ground_state": {"method": "r²SCAN+rVV10", "program": "dft", "energy_above_hull_meV_per_atom": 0, "magnetic_order": "none"}, "notes_on_the_results": {"notes": ["No mode is imaginary at the wavevectors that were calculated. Between them the interpolation dips to 15i cm⁻¹ in a few modes, which is probably its own error. Calculated directly at q = (0, 1/6, 0), where it gave 15i, the lowest mode is 17 cm⁻¹.", "The zone's boundary is listed only where a wave doubles the cell. The softest mode there has 56% of its kinetic energy on Sb, 23% on I and 21% on Se, and moves the atoms mostly along b. Sb moves furthest.", "The displacements are unsettled and may be far off, and the sums at 50 to 200 K are less sure than the rest, since they rest on the longest waves, which the interpolation makes too soft."]}, "run_times": {"this_property": ["r²SCAN+rVV10 single point, 2 runs (12 atoms): 17 s (64 k-points) and 18 s (72 k-points) on 4 vCPUs (AMD EPYC).", "r²SCAN+rVV10 single point, 55 runs: from 11 s (12 atoms, 64 k-points) to 1.7 min (72 atoms, 12 k-points) on 16 vCPUs, summing to 28 min.", "r²SCAN DFPT permittivity and Born charges with their ground state (12 atoms, 40 k-points, further k-points of its own for the field's response): 53 s on 16 vCPUs (AMD EPYC).", "phonopy, phonon spectrum and thermal properties from given force constants (12 atoms): 2 s on 4 vCPUs (AMD EPYC).", "phonopy, phonon density of states from given force constants (12 atoms): 2 s on 4 vCPUs (AMD EPYC).", "phonopy, phonon dispersion from given force constants (12 atoms): 1 s on 4 vCPUs (AMD EPYC).", "Together these used 7.7 vCPU-hours."]}}